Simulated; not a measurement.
{"formula": "Cs2CaMnBr6", "space_group": "P-3m1", "property": "refractive index and optical absorption", "method": {"name": "r²SCAN+U+rVV10 by independent particles, moved to HSE06's gap, without excitons, local fields, phonons or spin–orbit coupling", "program": "dft", "known_error": "We have no test on magnets, and in our tests on 54 other crystals with direct gaps over 1.2 eV, it missed the refractive index measured below the gap by 3% on average."}, "notes": ["In a magnet one shift for all transitions is crude, and those within an ion's own shell, which colour many such crystals, are missing.", "The onsets share the error of HSE06's gap. We have no test on such salts of divalent manganese, and in our tests on ten ionic halides without moments, to which it gave 4 to 6 eV, HSE06 was 1.1 to 2.6 eV narrower than the measured band gap.", "The remaining notes are on the crystal's structure and ground state.", "In our tests on five chlorides and bromides, the gap in r²SCAN with a U was up to 1.5 eV too narrow.", "r²SCAN+U+rVV10 can choose the wrong magnetic order, or give one to a crystal that really has none."], "caution": "Some of these results are doubtful; see the notes after them.", "values": {"refractive_index_at_long_wavelengths": 1.78, "electronic_permittivity": 3.18, "refractive_index_at_589_nm": 1.82, "refractive_index_at_589_nm_by_polarisation": {"across c": 1.81, "along c": 1.82}, "birefringence_at_long_wavelengths": 0.011, "birefringence_at_589_nm": 0.012, "abbe_number": 34, "onset_of_direct_absorption_at_1_per_μm_eV": 4.86, "onset_above_band_gap_eV": 0.23, "onset_of_direct_absorption_at_10_per_μm_eV": 5.58, "direct_absorption_at_589_nm_per_μm": 0, "efficiency_of_an_ideal_solar_cell_0.5_μm_thick_by_direct_absorption_percent": 0.0}, "structure": {"cell": {"a": 7.641, "c": 6.744}, "sites": [["Cs", "2d", "1/3", "2/3", 0.262], ["Ca", "1a", 0, 0, 0], ["Mn", "1b", 0, 0, 0.5], ["Br", "6i", 0.1665, 0.8335, 0.7337]], "relaxed_in": "r²SCAN+U+rVV10 (U = 1.7 eV on Mn)", "starting_structure": "a calculated one from the Alexandria database"}, "ground_state": {"method": "r²SCAN+U+rVV10", "program": "dft", "energy_above_hull_meV_per_atom": 16, "magnetic_order": "antiferromagnetic"}, "notes_on_the_results": {"notes": ["Every transition is moved up by 0.72 eV, which makes the least direct gap 4.65 eV, as in HSE06. The band gap in HSE06 is 4.63 eV, and without phonons nothing is absorbed between the two.", "The transition across r²SCAN+U+rVV10's least direct gap is forbidden or nearly so: its Kane energy 2|p|²/m is under 0.01 eV. The first transition at that point whose mean Kane energy is 1 eV or more lies 1.08 eV higher.", "Some polarisation reaches 1 per μm at 4.67 eV, but from 4.95 to 5.21 eV none does, and only at 5.30 eV do they all. By axis, it is first reached at 4.85 eV across c and 5.22 eV along c. In between, the strongest absorption falls back to 0.33 per μm, at 5.00 eV.", "Up to 12 eV, the mean ε₂, smoothed by 0.1 eV, has peaks of 2.4 at 6.4 eV, 4.1 at 7.4 eV and 4.6 at 8.8 eV.", "The order of its spins splits polarisations that the given structure makes alike, so the spread of the onsets is unsure, and the birefringence may owe something to that order.", "A weaker band lies below the main absorption, and the onset at 1 per μm may be either's."]}, "run_times": {"this_property": ["HSE06 single point with band energies (20 atoms, 12 k-points, bands at 6 k-points, spin-polarised): 44 s on 32 vCPUs (AMD EPYC).", "r²SCAN+U+rVV10 single point with independent-particle optics (20 atoms, 72 k-points, 222 bands, k·p interpolation between the k-points, spin-polarised): 2.1 min on 16 vCPUs (AMD EPYC).", "r²SCAN+U+rVV10 single point with independent-particle optics (20 atoms, 72 k-points, 1 k-point for the optics, 75 empty bands, spin-polarised): 64 s on 16 vCPUs (AMD EPYC).", "Together these used 74 vCPU-minutes."]}}